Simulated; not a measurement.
{"subject": "A step of wet etching: the Si–N bond of Si(NH₂)(OH)₂–NHSiH₃, attacked in water by two HF, with 3 further water molecules", "context": "The cluster is a free molecule that stands for one site of silicon nitride, with no lattice to hold it. The etchant is met in concentrated HF. Clusters and etchants are crossed systematically, so this needn't be a workable etch, and one step's rate isn't a film's etch rate.", "cluster_smiles": "N[Si:1](O)(O)[NH:2][SiH3]", "etchant_smiles": "[FH:3].F", "numbered_atoms": "1 is the centre, 2 leaves it, and 3 or an atom like it attacks. Protons on N, O, S and halogens are free to move, so the names are of the starting forms.", "total_charge": 0, "method": {"search": "A learned potential (OrbMol-v2), with a correction for the solvent that we fitted to DFT, searched at random for the complexes, intermediates and saddles, with protons passing directly or by way of the other molecules. It kept only paths on which the named etchant breaks the named bond, though a water may bind the centre too, and which leave the cluster's other bonds whole. So an attack by another of the molecules, on another bond or on a capping group may be faster. Most of that search ran on a quicker network that we taught to copy the potential, which then refined the lowest. All structures are closed shells, so no path by way of radicals, or of the solid's own electrons and holes, was searched.", "structures_and_vibrations": "B3LYP-D4 in PySCF, in a C-PCM continuum of water with SMD's radii (but at least 2 Å for metals), then converged the lowest candidates, followed each saddle downhill to both its ends by relaxations in short steps, and gave the vibrations, by differences of its forces. Its basis is def2-SVP on H to F, and def2-TZVP on heavier atoms without the main groups' f functions, with diffuse functions on N, chalcogens and halogens. Every structure, vibration and energy here is from DFT or beyond. ", "energies": "Final energies are single points by PySCF, in the def2-TZVPD basis with density fitting, in SMD's continuum of water at 25 °C, with SMD18's radii for Br and I and at least 2 Å for each metal. Elements past Kr have def2's scalar-relativistic core potentials, and there is no other relativity, no spin–orbit coupling and no counterpoise correction. The second continuum is C-PCM, with 1.2 times the van der Waals radii (1.32 Å for H, and at least 2.4 Å for metals) and no surface tensions. The values in a vacuum are on the same structures. There most ions with two or more negative charges don't bind their last electrons, which only the basis holds in. CCSD(T) is a composite estimate of its basis limit in a vacuum, with ωB97M-V's solvation energy added: Hartree–Fock in quadruple zeta, MP2's correlation extrapolated from triple and quadruple zeta (both by PySCF), and Psi4's DLPNO-CCSD(T) less its local MP2 in triple zeta, with its normal cut-offs, but for a tight one on pairs and looser ones on triples. The bases are jun-cc-pV(n+d)Z for H, B to F and Al to Cl, cc-pwCVnZ for the d block, and aug-cc-pwCVnZ less its highest diffuse shell for the heavier p block, with core potentials from Cu on. The d block's outer cores and the heavier p block's d shells are correlated, and other cores are frozen. On 14 small reactions of ours, the local approximation was 0.014 eV (0.6% of their mean size) from canonical CCSD(T) on average, and at most 0.04 eV (3%), and bound every complex a little too weakly.", "charges_and_bond_orders": "Charges, Wiberg's bond orders (both in intrinsic atomic orbitals) and frontier levels are ωB97M-V's in SMD. Atoms are numbered by their lines in that point's own structure, and angles are in degrees.", "free_energies": "A free energy adds to each method's energy the zero-point and thermal terms of a rigid rotor and harmonic oscillator, with Grimme's free-rotor entropy for soft modes, at 1 mol/L. Each state is the lowest arrangement that was found for it, with no symmetry number or entropy of conformers, so values are for one bond. Changes of conformer and of hydrogen bonds, the moves of protons away from an intermediate's centre or within the reactants' and products' complexes, and a metal's uptake of water are all taken to be fast.", "barriers_and_rates": "The barrier is the largest rise in free energy along the path, from the separate reactants, their complex, or any intermediate that is reached before that rise's top. B3LYP-D4, with estimated thermal terms, judges which minima off the path are so reached. But where such a minimum seemed deep enough to raise the barrier, and its way in lay within about 30 kJ/mol of that top, ωB97M-V at 25 °C settles it for all methods. Every method's barrier is along the path that is lowest by ωB97M-V, which needn't be its own lowest. Rates are Eyring's, with no tunnelling or recrossing. The continuum is that of pure water at 25 °C at every temperature, which is a rough stand-in for a hot or concentrated bath, and its own entropy is counted in the energy. Bringing molecules together costs a gas's entropy here, so a barrier from the separate reactants probably grows too fast with temperature, by roughly 15 kJ/mol in 100 K, and these rates give no reliable activation energy."}, "known_errors": "These calculations missed their check against measurements, in every method. On 31 measured rates of molecules in water, ωB97M-V's barriers are 13 kJ/mol (17%) off on average, which is over a hundredfold in rate. It orders 49 of 53 clearly different pairs of molecules' rates rightly, but its differences are about as far off as the measured ones are large. Against 19 etch rates of Si, Ge and their compounds, each taken as one site's barrier, it's 27 kJ/mol (30%) off, and orders only 16 of 21 clear pairs rightly, so it doesn't predict selectivities. Its 22 activation energies are 30 kJ/mol (51%) too low on average. No molecule tested an oxidation, fluoride's attack on Si, or any bond of Si or Ge but Si–O, and nothing tested HfO₂, ZrO₂, a low-k film or any III–V compound but AlN. For Si–N bonds, ωB97M-V's barriers are 38 kJ/mol (40%) too low on average against six etch rates of silicon nitride, and they wrongly make it faster than silica in dilute HF. In our own tests, three new searches in place of the one, with an earlier and less thorough way of following them up, moved 102 barriers by 4 kJ/mol (6%) on average, 13 of them by over 10, and by at most 26. Converging and vibrating the structures again in a triple-zeta basis on every atom moved 21 smaller cases' barriers by 1.2 kJ/mol (1.4%) on average, and by at most 4. The forces leave out the grid's response. Adding it, on a finer grid, moved 34 structures' free energies by 0.3 kJ/mol on average (0.4% of a typical barrier), and by at most 3.", "separate_reactants": {"about": "The zero of every level is the cluster alone at 1 mol/L, and the etchant together with its waters at 1 mol/L, each in the continuum. That leaves out the coming together of HF and HF from a dilute bath, whose free energy is +4 kJ/mol by ωB97M-V at 1 mol/L, from three waters round each.", "cluster": {"centre": "Si2", "centre's_charge": 1.86, "centre's_neighbours": [{"atoms": "Si2–N5", "group": "NH(Si), which leaves", "length_ang": 1.712, "bond_order": 0.77, "charge": -1.21, "hydrogen_bonds_accepted": 0}, {"atoms": "Si2–N1", "group": "NH₂", "length_ang": 1.702, "bond_order": 0.82, "charge": -1.06, "hydrogen_bonds_accepted": 0, "angle_from_the_leaving_atom": 106}, {"atoms": "Si2–O3", "group": "OH", "length_ang": 1.654, "bond_order": 0.73, "charge": -0.92, "hydrogen_bonds_accepted": 0, "angle_from_the_leaving_atom": 109}, {"atoms": "Si2–O4", "group": "OH", "length_ang": 1.652, "bond_order": 0.73, "charge": -0.92, "hydrogen_bonds_accepted": 0, "angle_from_the_leaving_atom": 116}], "highest_filled_eV": -9.801, "lowest_empty_eV": 0.714}, "etchant_with_its_waters": {"molecules": "2 HF + 3 H₂O", "highest_filled_eV": -11.835}}, "mechanism": "associative: the centre takes a new group, and the bond breaks afterwards", "lowest_path_found": [{"point": "the reactants' complex", "molecules": "Si₂H₉N₂O₂⁺ + HF₂⁻ + 3 H₂O", "free_energy_at_25_C_kJ_per_mol": {"ωB97M-V": -10.8, "PBE0-D3(BJ)": -16.6, "r²SCAN-D4": -20.3, "LC-ωPBE-D3(BJ)": -11.7, "ωB97M-V in C-PCM": -11.0}, "energy_without_thermal_terms_by_ωB97M-V_kJ_per_mol": -78.1, "centre": "Si2", "centre's_charge": 1.89, "centre's_neighbours": [{"atoms": "Si2–N5", "group": "NH(Si), which leaves", "length_ang": 1.69, "bond_order": 0.82, "charge": -1.2, "hydrogen_bonds_accepted": 0}, {"atoms": "Si2–N1", "group": "NH₃", "length_ang": 1.846, "bond_order": 0.52, "charge": -0.81, "hydrogen_bonds_accepted": 0, "angle_from_the_leaving_atom": 108}, {"atoms": "Si2–O3", "group": "OH", "length_ang": 1.616, "bond_order": 0.81, "charge": -0.93, "hydrogen_bonds_accepted": 0, "angle_from_the_leaving_atom": 108}, {"atoms": "Si2–O4", "group": "OH", "length_ang": 1.607, "bond_order": 0.85, "charge": -0.93, "hydrogen_bonds_accepted": 0, "angle_from_the_leaving_atom": 112}]}, {"point": "saddle 1", "what": "Between the two ends of its descents, Si2–F7 forms and H20 moves from F7 to F8.", "unstable_mode_per_cm": "148i", "that_mode_mostly_changes": ["Si2–F7"], "free_energy_at_25_C_kJ_per_mol": {"ωB97M-V": 4.9, "PBE0-D3(BJ)": 11.7, "r²SCAN-D4": 1.6, "LC-ωPBE-D3(BJ)": 9.6, "ωB97M-V in C-PCM": 8.7}, "energy_without_thermal_terms_by_ωB97M-V_kJ_per_mol": -66.0, "centre": "Si2", "centre's_charge": 1.86, "centre's_neighbours": [{"atoms": "Si2–N5", "group": "NH(Si), which leaves", "length_ang": 1.697, "bond_order": 0.81, "charge": -1.2, "hydrogen_bonds_accepted": 0}, {"atoms": "Si2–N1", "group": "NH₃", "length_ang": 1.843, "bond_order": 0.55, "charge": -0.79, "hydrogen_bonds_accepted": 0, "angle_from_the_leaving_atom": 101}, {"atoms": "Si2–O3", "group": "OH", "length_ang": 1.635, "bond_order": 0.78, "charge": -0.9, "hydrogen_bonds_accepted": 0, "angle_from_the_leaving_atom": 119}, {"atoms": "Si2–O4", "group": "OH", "length_ang": 1.64, "bond_order": 0.76, "charge": -0.89, "hydrogen_bonds_accepted": 1, "angle_from_the_leaving_atom": 119}, {"atoms": "Si2–F7", "group": "F", "length_ang": 2.424, "bond_order": 0.13, "charge": -0.59, "hydrogen_bonds_accepted": 1, "angle_from_the_leaving_atom": 81}], "other_changing_bonds": [{"atoms": "F7–H20", "length_ang": 1.166, "bond_order": 0.38}, {"atoms": "F8–H20", "length_ang": 1.118, "bond_order": 0.43}]}, {"point": "intermediate 1", "what": "an adduct", "molecules": "Si₂H₉N₂O₂F + HF + 3 H₂O", "free_energy_at_25_C_kJ_per_mol": {"ωB97M-V": -44.3, "PBE0-D3(BJ)": -37.9, "r²SCAN-D4": -47.1, "LC-ωPBE-D3(BJ)": -39.3, "ωB97M-V in C-PCM": -41.1}, "energy_without_thermal_terms_by_ωB97M-V_kJ_per_mol": -120.5, "centre": "Si2", "centre's_charge": 1.85, "centre's_neighbours": [{"atoms": "Si2–N5", "group": "NH(Si), which leaves", "length_ang": 1.726, "bond_order": 0.76, "charge": -1.19, "hydrogen_bonds_accepted": 0}, {"atoms": "Si2–N1", "group": "NH₃", "length_ang": 1.968, "bond_order": 0.43, "charge": -0.77, "hydrogen_bonds_accepted": 0, "angle_from_the_leaving_atom": 91}, {"atoms": "Si2–O3", "group": "OH", "length_ang": 1.673, "bond_order": 0.71, "charge": -0.92, "hydrogen_bonds_accepted": 0, "angle_from_the_leaving_atom": 122}, {"atoms": "Si2–O4", "group": "OH", "length_ang": 1.671, "bond_order": 0.69, "charge": -0.89, "hydrogen_bonds_accepted": 1, "angle_from_the_leaving_atom": 121}, {"atoms": "Si2–F8", "group": "F", "length_ang": 1.739, "bond_order": 0.46, "charge": -0.6, "hydrogen_bonds_accepted": 1, "angle_from_the_leaving_atom": 90}]}, {"point": "saddle 2", "what": "Between the two ends of its descents, H20 moves from O11 to N5 and H27 moves from F8 to O11.", "unstable_mode_per_cm": "866i", "that_mode_mostly_changes": ["N5–H20", "O11–H20"], "free_energy_at_25_C_kJ_per_mol": {"ωB97M-V": -14.6, "PBE0-D3(BJ)": -16.9, "r²SCAN-D4": -30.3, "LC-ωPBE-D3(BJ)": -17.9, "ωB97M-V in C-PCM": -5.0}, "energy_without_thermal_terms_by_ωB97M-V_kJ_per_mol": -90.7, "centre": "Si2", "centre's_charge": 1.87, "centre's_neighbours": [{"atoms": "Si2–N5", "group": "NH(Si), which leaves", "length_ang": 1.803, "bond_order": 0.61, "charge": -1.09, "hydrogen_bonds_accepted": 1}, {"atoms": "Si2–N1", "group": "NH₃", "length_ang": 1.975, "bond_order": 0.42, "charge": -0.77, "hydrogen_bonds_accepted": 0, "angle_from_the_leaving_atom": 90}, {"atoms": "Si2–O3", "group": "OH", "length_ang": 1.667, "bond_order": 0.73, "charge": -0.91, "hydrogen_bonds_accepted": 0, "angle_from_the_leaving_atom": 117}, {"atoms": "Si2–O4", "group": "OH", "length_ang": 1.651, "bond_order": 0.75, "charge": -0.9, "hydrogen_bonds_accepted": 1, "angle_from_the_leaving_atom": 118}, {"atoms": "Si2–F7", "group": "F", "length_ang": 1.698, "bond_order": 0.52, "charge": -0.64, "hydrogen_bonds_accepted": 0, "angle_from_the_leaving_atom": 91}], "other_changing_bonds": [{"atoms": "N5–H20", "length_ang": 1.355, "bond_order": 0.37}, {"atoms": "F8–H27", "length_ang": 1.339, "bond_order": 0.26}, {"atoms": "O11–H20", "length_ang": 1.174, "bond_order": 0.47}, {"atoms": "O11–H27", "length_ang": 1.069, "bond_order": 0.58}]}, {"point": "intermediate 2", "what": "an adduct", "molecules": "Si₂H₁₀N₂O₂F⁺ + F⁻ + 3 H₂O", "free_energy_at_25_C_kJ_per_mol": {"ωB97M-V": -55.5, "PBE0-D3(BJ)": -50.6, "r²SCAN-D4": -61.9, "LC-ωPBE-D3(BJ)": -54.4, "ωB97M-V in C-PCM": -45.6}, "energy_without_thermal_terms_by_ωB97M-V_kJ_per_mol": -139.1, "centre": "Si2", "centre's_charge": 1.89, "centre's_neighbours": [{"atoms": "Si2–N5", "group": "NH₂(Si), which leaves", "length_ang": 1.969, "bond_order": 0.45, "charge": -0.94, "hydrogen_bonds_accepted": 0}, {"atoms": "Si2–N1", "group": "NH₃", "length_ang": 1.933, "bond_order": 0.46, "charge": -0.76, "hydrogen_bonds_accepted": 0, "angle_from_the_leaving_atom": 173}, {"atoms": "Si2–O3", "group": "OH", "length_ang": 1.637, "bond_order": 0.77, "charge": -0.94, "hydrogen_bonds_accepted": 0, "angle_from_the_leaving_atom": 94}, {"atoms": "Si2–O4", "group": "OH", "length_ang": 1.635, "bond_order": 0.77, "charge": -0.94, "hydrogen_bonds_accepted": 0, "angle_from_the_leaving_atom": 95}, {"atoms": "Si2–F8", "group": "F", "length_ang": 1.646, "bond_order": 0.56, "charge": -0.6, "hydrogen_bonds_accepted": 0, "angle_from_the_leaving_atom": 86}]}, {"point": "held point 1", "what": "No lower saddle was found for this part, in which Si2–N5 breaks. In its place this is the structure relaxed with Si2–N5 held apart, from which DFT falls to the bonded side when it's let go.", "force_left_on_that_bond_eV_per_ang": 0.08, "free_energy_at_25_C_kJ_per_mol": {"ωB97M-V": -26.8, "PBE0-D3(BJ)": -23.9, "r²SCAN-D4": -37.8, "LC-ωPBE-D3(BJ)": -20.9, "ωB97M-V in C-PCM": -25.7}, "energy_without_thermal_terms_by_ωB97M-V_kJ_per_mol": -93.3, "centre": "Si2", "centre's_charge": 1.99, "centre's_neighbours": [{"atoms": "Si2–N5", "group": "NH₂(Si), which leaves", "length_ang": 3.417, "bond_order": 0, "charge": -1.04, "hydrogen_bonds_accepted": 0}, {"atoms": "Si2–N1", "group": "NH₃", "length_ang": 1.839, "bond_order": 0.53, "charge": -0.8, "hydrogen_bonds_accepted": 0, "angle_from_the_leaving_atom": 170}, {"atoms": "Si2–O3", "group": "OH", "length_ang": 1.595, "bond_order": 0.85, "charge": -0.94, "hydrogen_bonds_accepted": 0, "angle_from_the_leaving_atom": 79}, {"atoms": "Si2–O4", "group": "OH", "length_ang": 1.586, "bond_order": 0.89, "charge": -0.95, "hydrogen_bonds_accepted": 0, "angle_from_the_leaving_atom": 79}, {"atoms": "Si2–F8", "group": "F", "length_ang": 1.599, "bond_order": 0.64, "charge": -0.57, "hydrogen_bonds_accepted": 0, "angle_from_the_leaving_atom": 71}]}, {"point": "the products' complex", "molecules": "SiH₅NO₂F₂ + SiH₅N + 3 H₂O", "free_energy_at_25_C_kJ_per_mol": {"ωB97M-V": -96.0, "PBE0-D3(BJ)": -86.4, "r²SCAN-D4": -99.5, "LC-ωPBE-D3(BJ)": -87.3, "ωB97M-V in C-PCM": -92.6}, "energy_without_thermal_terms_by_ωB97M-V_kJ_per_mol": -176.8, "centre": "Si2", "centre's_charge": 1.95, "centre's_neighbours": [{"atoms": "Si2–N5", "group": "NH₂(Si), which leaves", "length_ang": 3.862, "bond_order": 0, "charge": -1.01, "hydrogen_bonds_accepted": 1}, {"atoms": "Si2–N1", "group": "NH₃", "length_ang": 1.949, "bond_order": 0.43, "charge": -0.77, "hydrogen_bonds_accepted": 0}, {"atoms": "Si2–O3", "group": "OH", "length_ang": 1.643, "bond_order": 0.75, "charge": -0.93, "hydrogen_bonds_accepted": 1}, {"atoms": "Si2–O4", "group": "OH", "length_ang": 1.658, "bond_order": 0.72, "charge": -0.91, "hydrogen_bonds_accepted": 0}, {"atoms": "Si2–F7", "group": "F", "length_ang": 1.711, "bond_order": 0.51, "charge": -0.61, "hydrogen_bonds_accepted": 1}, {"atoms": "Si2–F8", "group": "F", "length_ang": 1.638, "bond_order": 0.59, "charge": -0.6, "hydrogen_bonds_accepted": 0}]}], "net_reaction": {"about": "That bond's reaction with the neutral reagent, between separate molecules in the continuum with no explicit water, each at 1 mol/L but for water, which is pure. Against eight measured equilibria, ωB97M-V's net reactions are 28 kJ/mol (109%) too favourable for the four in which HF replaces a borate's OH, and 6 (47%) off on average for the rest. Against the NBS tables (Wagman et al., J. Phys. Chem. Ref. Data 11, Suppl. 2, 1982), ωB97M-V in SMD hydrates a lone HF 14 kJ/mol (43%) too weakly, and a water 4 kJ/mol (16%) too strongly, which by itself makes the side with HF too high.", "smiles": "F + N[Si](O)(O)N[SiH3] >> N[SiH3] + N[Si](O)(O)F", "free_energy_at_25_C_kJ_per_mol": {"ωB97M-V": -77.0, "PBE0-D3(BJ)": -72.2, "r²SCAN-D4": -81.1, "LC-ωPBE-D3(BJ)": -72.1, "CCSD(T)": -75.2, "ωB97M-V in C-PCM": -79.0}, "energy_without_thermal_terms_by_ωB97M-V_kJ_per_mol": -68.4}, "other_saddles_or_held_points": {"about": "These are the structures' own B3LYP-D4 energies, with no thermal terms, above the reactants' complex. None is on the paths above.", "list": [{"between": ["intermediate 2", "an adduct"], "is_a_saddle": true, "energy_kJ_per_mol": 13.0, "changing_bonds_ang": ["Si–O 2.37"]}, {"between": ["an adduct", "an adduct"], "is_a_saddle": true, "energy_kJ_per_mol": 15.1, "changing_bonds_ang": ["O–H 1.29", "O–H 1.14"]}, {"between": ["intermediate 2", "an adduct"], "is_a_saddle": true, "energy_kJ_per_mol": 18.0, "changing_bonds_ang": ["O–H 1.31", "F–H 1.16", "O–H 1.19", "O–H 1.12"]}, {"between": ["the products' complex", "an adduct"], "is_a_saddle": true, "energy_kJ_per_mol": 18.5, "changing_bonds_ang": ["Si–N 3.02"]}, {"between": ["the products' complex", "an adduct"], "is_a_saddle": true, "energy_kJ_per_mol": 18.9, "changing_bonds_ang": ["Si–N 2.41"]}]}, "starts_in_the_search": 9238, "series": ["Si–NHSiH₃, with NH₂ or OH on the centre, in which what changes is the number of OH groups on the centre", "Si(NH₂)(OH)₂–NHSiH₃ with each etchant"], "structures_ang": {"the separate cluster": ["N 1.125 -1.254 0.279", "Si 0.935 0.319 -0.343", "O 1.594 0.679 -1.817", "O 1.819 1.352 0.594", "N -0.753 0.600 -0.397", "Si -1.995 -0.100 0.591", "H 2.022 -1.561 0.650", "H 0.606 -2.039 -0.111", "H 1.221 0.232 -2.591", "H 1.634 1.355 1.545", "H -1.071 1.319 -1.048", "H -1.664 -0.005 2.036", "H -2.218 -1.538 0.284", "H -3.253 0.641 0.328"], "the reactants' complex": ["N -0.618 0.507 1.083", "Si -0.492 1.065 -0.672", "O -1.372 -0.006 -1.502", "O 1.086 1.161 -0.962", "N -1.257 2.567 -0.795", "Si -2.852 2.953 -1.380", "F 1.248 -2.934 -0.745", "F -0.474 -2.357 -2.137", "O 0.343 -2.093 1.612", "O 2.591 -0.721 2.417", "O 2.771 -0.716 -0.353", "H -0.083 1.111 1.721", "H -1.591 0.531 1.415", "H -1.037 -0.913 -1.735", "H 1.743 0.425 -0.726", "H -0.698 3.374 -0.511", "H -2.940 2.905 -2.862", "H -3.171 4.327 -0.926", "H -3.840 1.994 -0.832", "H 2.834 -0.695 0.631", "H 0.360 -2.647 -1.479", "H 0.640 -2.523 0.773", "H -0.240 -2.727 2.056", "H 1.794 -1.291 2.321", "H 3.240 -1.266 2.887", "H -0.278 -0.473 1.247", "H 2.295 -1.556 -0.546"], "saddle 1": ["N -2.464 0.248 -0.453", "Si -1.110 0.330 0.793", "O -1.993 0.902 2.044", "O -0.779 -1.276 0.829", "N -0.016 1.376 0.026", "Si 1.267 2.383 0.628", "F 0.572 0.465 2.534", "F 1.722 -1.430 2.015", "O 2.676 -1.250 -0.562", "O 0.319 -2.161 -1.711", "O -1.161 -0.205 -2.913", "H -2.995 1.127 -0.504", "H -3.146 -0.493 -0.248", "H -1.515 0.998 2.882", "H 0.052 -1.567 1.256", "H -0.119 1.417 -0.990", "H 2.520 1.658 0.944", "H 0.844 3.167 1.811", "H 1.572 3.331 -0.477", "H 1.225 -0.478 2.326", "H -1.682 -0.590 -3.633", "H 2.421 -1.319 0.384", "H 3.453 -1.822 -0.655", "H -0.214 -2.084 -0.897", "H 1.209 -1.856 -1.412", "H -2.090 0.063 -1.418", "H -0.567 -0.935 -2.600"], "intermediate 1": ["N 0.621 -2.553 0.033", "Si 0.504 -0.687 0.650", "O 2.141 -0.593 0.312", "O -0.543 -0.430 -0.627", "N -0.083 -1.198 2.190", "Si -0.517 -0.191 3.528", "F -0.798 1.226 -4.046", "F 0.439 0.972 1.166", "O 0.661 3.330 -0.196", "O -0.065 -0.920 -3.195", "O -1.473 2.015 -1.406", "H -0.288 -3.027 0.037", "H 1.256 -3.118 0.605", "H 2.541 0.266 0.511", "H -0.236 -0.844 -2.213", "H -0.208 -2.195 2.357", "H -1.621 0.754 3.219", "H 0.619 0.608 4.057", "H -0.981 -1.096 4.613", "H -1.283 1.894 -2.356", "H -0.496 0.308 -3.726", "H 0.680 2.551 0.397", "H 0.442 4.080 0.377", "H -0.626 -1.647 -3.509", "H 0.972 -2.605 -0.928", "H -0.767 2.615 -1.075", "H -0.890 0.487 -0.776"], "saddle 2": ["N 1.806 -0.058 -1.817", "Si 0.612 0.939 -0.600", "O 1.658 2.212 -0.848", "O -0.610 0.509 -1.625", "N 1.010 -0.196 0.743", "Si 2.152 0.352 1.998", "F -0.386 1.850 0.429", "F -2.900 -1.428 0.510", "O -1.327 -2.265 -1.521", "O -3.194 0.778 -0.878", "O -1.092 -0.843 1.989", "H 2.784 -0.066 -1.507", "H 1.525 -1.035 -1.950", "H 1.408 3.030 -0.394", "H -1.533 0.742 -1.342", "H 1.328 -1.108 0.392", "H 3.509 0.510 1.427", "H 1.662 1.641 2.527", "H 2.170 -0.678 3.060", "H -0.130 -0.539 1.389", "H -0.973 -1.379 -1.733", "H -1.942 -2.070 -0.778", "H -0.877 -1.627 2.521", "H -3.170 -0.036 -0.309", "H -3.397 1.507 -0.273", "H 1.801 0.371 -2.748", "H -1.896 -1.113 1.338"], "intermediate 2": ["N -0.244 2.974 2.010", "Si -0.100 1.577 0.681", "O -1.728 1.410 0.706", "O 0.904 0.758 1.679", "N 0.134 0.336 -0.829", "Si 1.741 0.311 -1.659", "F -0.692 -2.240 -0.104", "F 0.555 2.720 -0.306", "O -2.902 -0.868 -0.142", "O 1.365 -1.870 1.431", "O -0.183 -3.352 -2.430", "H 0.666 3.378 2.254", "H -0.652 2.620 2.882", "H -2.171 0.597 0.340", "H 2.158 -2.153 0.951", "H -0.577 0.589 -1.527", "H 1.906 -1.021 -2.277", "H 2.786 0.552 -0.647", "H 1.719 1.370 -2.686", "H -0.137 -0.631 -0.538", "H -0.839 3.750 1.701", "H -3.527 -1.170 0.533", "H -2.129 -1.495 -0.091", "H 1.131 -0.201 1.540", "H 0.595 -2.136 0.856", "H -0.364 -2.929 -1.552", "H 0.587 -2.876 -2.775"], "held point 1": ["N -1.003 2.093 3.169", "Si -0.325 1.463 1.581", "O -1.532 0.678 0.895", "O 1.017 0.704 1.954", "N 0.974 0.897 -1.529", "Si -0.376 1.256 -2.530", "F 1.315 -1.648 1.432", "F -0.057 2.872 0.872", "O -0.514 -2.758 -1.933", "O 1.984 -2.030 -1.070", "O -1.196 -1.857 0.597", "H -0.338 2.689 3.682", "H -1.255 1.325 3.808", "H -1.450 -0.327 0.715", "H 1.176 -0.310 1.728", "H 1.374 -0.042 -1.529", "H -0.978 2.540 -2.092", "H -1.365 0.158 -2.392", "H -0.081 1.395 -3.988", "H 1.705 1.595 -1.405", "H -1.858 2.654 3.042", "H 0.426 -2.519 -1.735", "H -0.780 -2.168 -2.655", "H 1.809 -1.920 -0.097", "H 2.700 -2.678 -1.140", "H -1.096 -2.152 -0.339", "H -0.275 -1.909 0.958"], "the products' complex": ["N -2.903 0.847 0.847", "Si -1.448 1.295 -0.369", "O -1.539 -0.242 -0.943", "O -0.577 1.698 0.983", "N 0.410 -1.804 0.995", "Si 1.012 -0.991 2.410", "F -0.202 1.775 -1.439", "F -2.448 2.422 -1.011", "O 2.515 1.297 -1.085", "O 0.083 -1.199 -2.876", "O 2.203 -1.478 -1.183", "H -2.646 0.087 1.485", "H -3.742 0.539 0.346", "H 0.909 -1.333 -2.340", "H 0.325 2.014 0.828", "H -0.352 -1.359 0.473", "H 1.812 0.188 2.002", "H 1.890 -1.961 3.110", "H -0.038 -0.534 3.360", "H 0.180 -2.791 1.121", "H -3.183 1.640 1.434", "H 2.414 -0.519 -1.114", "H 1.571 1.524 -1.210", "H 1.642 -1.658 -0.383", "H 0.329 -0.558 -3.561", "H -0.940 -0.507 -1.690", "H 2.725 1.607 -0.190"]}, "run_times": ["search by a learned potential (OrbMol-v2) plus a model of solvation (27 atoms): 773 s on 32 vCPUs (AMD EPYC).", "convergence of saddles, with the descents to their ends, by B3LYP-D4 in C-PCM water, in PySCF, 8 runs (27 atoms): 374 to 638 s each on 8 vCPUs (AMD EPYC, Intel Xeon).", "relaxation of the lowest candidates by B3LYP-D4 in C-PCM water, in PySCF, 4 runs (27 atoms): 353 to 451 s each on 8 vCPUs (AMD EPYC, Intel Xeon).", "vibrations by B3LYP-D4 in C-PCM water, in PySCF, 8 runs (14 to 27 atoms): 113 to 1,031 s each on 16 vCPUs (AMD EPYC, Intel Xeon).", "def2-TZVPD single points in PySCF, in four functionals in SMD water, and in ωB97M-V also in C-PCM and a vacuum, 17 runs (2 to 27 atoms): 11 to 1,138 s each on 4 vCPUs (AMD EPYC, Intel Xeon).", "search by a learned potential (OrbMol-v2) plus a model of solvation, 2 runs (13 to 14 atoms): 58 to 159 s each on 16 vCPUs (AMD EPYC).", "relaxation of the lowest candidates by B3LYP-D4 in C-PCM water, in PySCF, 5 runs (2 to 14 atoms): 12 to 165 s each on 4 vCPUs (AMD EPYC).", "vibrations by B3LYP-D4 in C-PCM water, in PySCF, 4 runs (2 to 13 atoms): 7 to 175 s each on 4 vCPUs (AMD EPYC).", "search by a learned potential (OrbMol-v2) plus a model of solvation, 3 runs (2 to 9 atoms): 11 to 216 s each on 4 vCPUs (AMD EPYC)."]}